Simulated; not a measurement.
{"formula": "Sc3PdN", "space_group": "Cmcm", "property": "relaxed structure and formation energy", "method": {"name": "r²SCAN", "program": "dft", "known_error": "On compounds other than oxides and halides in our tests, it missed measured formation enthalpies by 0.06 eV per atom and volumes by 1.6% on average. Its competing phases and elements may have used any of our builds. Put on one zero, their energies agreed within 0.13 meV per atom in nine of ten, but about one magnetic run in fifty ended in another state."}, "notes": ["A learned potential took the relaxation's first steps, and DFT finished it. No distortion of lower symmetry was looked for, except any that an order of spins or orbitals brings, so the crystal may be unstable against one.", "The hull is built from a list of measured and predicted phases of these elements, in the same method. Most of those were relaxed by a learned potential and then loosely by DFT, which in a few left the potential's cell as it was.", "In our tests the cohesive energies of 22 transition metals missed by 0.4 eV per atom on average, and a compound carries its elements' errors in proportion.", "The states at the Fermi level are averaged over about 0.1 eV.", "A label such as Sc1 counts that element's sites, in the structure's order.", "The formation energy is relative to hcp Sc (ferromagnetic in r²SCAN, unlike the real metal; the moments lower that metal by about 40 meV per Sc atom), fcc Pd (ferromagnetic in r²SCAN, unlike the real metal; the moments lower that metal by about 10 meV per Pd atom) and N₂ molecules.", "Our list of phases has no other structure of this formula, so none was compared."], "caution": "Some of these results are doubtful; see the notes after them.", "values": {"formation_energy_eV_per_atom": -1.191, "energy_above_hull_meV_per_atom": 80, "cohesive_energy_eV_per_atom": 5.39, "band_gap_eV": 0.0, "states_at_fermi_level_per_eV_per_atom": 0.6, "unenhanced_sommerfeld_coefficient_mJ_per_K2_per_mol_of_atoms": 1.41, "density_g_per_cm3": 5.09, "volume_Å3_per_atom": 16.64, "magnetic_order": "ferromagnetic", "kind_of_order_is_decided_in_this_method": false, "net_moment_μB_per_formula_unit": 0.68, "dimensions_of_bonding": 3, "is_polar": false, "nearest_neighbours_Å": {"Sc–N": 2.23, "Sc–Pd": 2.8}, "neighbours": {"Sc1": "2 N at 2.23 Å (148° apart), 2 Pd at 2.81 Å and 10 Sc (4 at 3.14, 4 at 3.21 and 2 at 3.29 Å)", "Sc2": "2 N at 2.26 Å (94° apart), 3 Pd (2 at 2.80 and 1 at 2.97 Å) and 10 Sc at 3.10 to 3.50 Å", "Pd": "8 Sc (4 at 2.80, 2 at 2.81 and 2 at 2.97 Å) and 2 Pd at 3.29 Å", "N": "6 Sc (2 at 2.23 and 4 at 2.26 Å) [NSc₆ octahedron, angles 86 to 94°]"}, "lowest_mixture_of_other_formulas": [{"formula": "Sc2Pd", "space_group": "Fd-3m", "share_of_atoms": 0.48, "formation_energy_eV_per_atom": -0.662, "structure_is_from": "the Materials Project"}, {"formula": "Sc6N5", "space_group": "C2/m", "share_of_atoms": 0.44, "formation_energy_eV_per_atom": -2.002, "structure_is_from": "Alexandria"}, {"formula": "ScPd", "space_group": "Pm-3m", "share_of_atoms": 0.08, "formation_energy_eV_per_atom": -0.908, "structure_is_from": "the Materials Project"}], "energy_above_that_mixture_meV_per_atom": 80}, "structure": {"cell": {"a": 3.294, "b": 11.788, "c": 8.573}, "sites": [["Sc", "4c", 0, 0.0514, 0.25], ["Sc", "8f", 0, 0.3748, 0.0551], ["Pd", "4c", 0, 0.7451, 0.25], ["N", "4a", 0, 0, 0]], "relaxed_in": "r²SCAN", "before_relaxation": {"source": "a calculated one from the Open Quantum Materials Database", "space_group": "Cmcm", "cell": {"a": 3.322, "b": 11.788, "c": 8.569}, "sites": [["Sc", "4c", 0, 0.0506, 0.25], ["Sc", "8f", 0, 0.3754, 0.0539], ["Pd", "4c", 0, 0.7464, 0.25], ["N", "4a", 0, 0, 0]]}}, "notes_on_the_results": {"notes": ["The magnetic order is undecided, since the lowest states are too close to rank with confidence. DFT often gives a metal weak moments that the real one lacks, so this one's may not be real."]}, "run_times": {"relaxation_and_ground_state": ["The learned potential PET-MAD, first guess at the structure, which DFT may not use (10 atoms): 14 s on 4 vCPUs (Intel Xeon).", "r²SCAN single point, 9 runs (10 atoms): from 12 s (192 k-points, spin-polarised, light settings) to 40 s (180 k-points, spin-polarised, light settings) on 4 vCPUs (AMD EPYC), summing to 3.9 min.", "r²SCAN single point, 6 runs (spin-polarised): from 27 s to 43 s (both of those: 20 atoms, 96 k-points, light settings) on 16 vCPUs (AMD EPYC), summing to 3.6 min.", "r²SCAN relaxation, 4 runs (10 atoms): from 11 s (288 k-points, 5 steps) to 34 s (288 k-points, spin-polarised, 7 steps) on 16 vCPUs (AMD EPYC), summing to 95 s.", "r²SCAN single point with band energies, 2 runs (10 atoms, 600 k-points, bands at 238 k-points, spin-polarised): 39 to 43 s each on 16 vCPUs (AMD EPYC).", "Together these used 2.0 vCPU-hours."]}}